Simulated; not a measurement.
{"subject": "a clean grain boundary", "material": "Hf (hcp)", "boundary": "(31-44) twin boundary", "method": "Plane-wave PAW DFT in our DFT code, at 0 K, without vibrations or spin–orbit coupling. The cell is a periodic bicrystal of 80 atoms, with two equivalent boundaries about 13 Å apart. r²SCAN relaxed its atoms (to 0.01 eV/Å, from a shaken start in place of the program's test for saddles) and its third vector, with the other two held at r²SCAN's bulk lattice. The boundary's energy is the bicrystal's excess over the perfect crystal, on the same k-points in the plane. The work of separation is the energy to part one boundary into two faces in the same repeat, so it has no plastic work and no larger reconstruction. The faces are as the cut leaves them, and may keep part of the boundary. r²SCAN relaxed the faces on a coarser mesh, and their energy is on the bicrystal's. The values in PBEsol and RPBE are single points on r²SCAN's structures, scaled evenly to each method's own bulk volume. The bicrystal's mesh has 52 k-points, a Gaussian smearing of 0.15 eV is extrapolated to none, and the smooth cutoff's middle is 450 eV in r²SCAN, 450 eV in PBEsol and 450 eV in RPBE. The search for lower electronic states was on for these energies.", "search": "Potentials only proposed the structures. 11,666 trials, many with annealing, varied the grains' slide and the boundary's number of atoms, in repeats of up to 2 coincidence cells. Most ran on the learned potential NEP89, and the learned potential PET-MAD ranked the best. The first two searches, which were independent, ended on the same energy. r²SCAN relaxed 5 candidates, and this is the lowest that ended soundly, or the simplest within 0.003 J/m² plus 0.7% of it. The cut is the weakest that the potential found among 65 flat and wavy ones.", "lab_check": "This sort missed its lab check, of clean boundaries in metals. The median of three of our higher-energy boundaries stood for a polycrystal. The energies were measured hot, and ours are at 0 K. Works of separation are unchecked.", "our_tests": "These are of samples from all our crystals. Of 62 boundaries searched again, about three times as long and from other seeds, 4 fell by 3 to 5% in energy and no other by over 1%. In 30, grains 1.7 times as thick changed the energy by 1.3% on average (at most 6.5%), and the excess volume by 0.03 Å (10% of its mean). Relaxing 13 again, with no symmetry and the program's own tolerances and test for saddles, left 12 within 0.5%, while one grain of the other transformed. On six, VASP's r²SCAN was within 3% of our DFT code's in the work of separation, and in the energy within 4%, or 0.003 J/m² for a twin of 0.02.", "doubts": ["Some of these results are doubtful; see the notes after them."], "geometry": {"relation": "The upper grain is the lower one turned by 180° about the boundary's normal.", "disorientation_deg": 68, "lower_grain's_directions": {"x": "[11-2-3]"}, "r²SCAN_lattice_constants_A": [3.198, 3.198, 5.047], "in_series": ["twins by 180° about the boundary's normal"]}, "boundary_energy_J_m2": {"r²SCAN": 0.994, "PBEsol": 0.919, "RPBE": 0.917}, "work_of_separation_J_m2": {"r²SCAN": 3.18, "PBEsol": 3.25, "RPBE": 2.65}, "agreement": "The methods agree on the sign of the boundary's energy, and span 8% of r²SCAN's value. The methods agree on the sign of the work of separation, and span 19% of r²SCAN's value.", "r²SCAN_plain_faces": {"about": "r²SCAN relaxed the perfect crystal's slab, 14 Å thick or more and in its smallest repeat, at the flat cut on this plane that the potential found weakest. Where the grains' planes differ, it's the mean of their two slabs. The work to those faces is the work of that cleaving less the boundary's energy.", "work_of_cleaving_the_perfect_crystal_J_m2": 4.16, "work_of_separation_to_those_faces_J_m2": 3.17}, "r²SCAN_form": {"about": "A bond joins atoms within 3.84 Å. An atom is disturbed if its nearest shells, of twelve or more atoms, lie, as a root mean square, over a tenth of the shortest bond from their places in either grain. A hole's radius is the distance from its middle to the nearest nucleus. Counts are for one boundary.", "excess_volume_A3_per_A2": 0.11, "repeat_in_coincidence_cells": 1, "repeat's_area_A2": 68.1, "the_boundary's_plane_is": "no mirror or glide plane", "disturbed_atoms_per_nm2": 27.9, "net_bonds_missing_per_nm2": 2.9, "bonds_cut_in_separation_per_nm2": 36.7, "shortest_distances_A": {"bicrystal": {"Hf–Hf": 2.8}, "bulk": {"Hf–Hf": 3.13}}, "roomiest_hole's_radius_A": {"bicrystal": 2.25, "bulk": 2.24}}, "r²SCAN_sites": {"about": "The 12 most disturbed of the boundary's unlike sites, and then the bulk's.", "columns": ["element", "height_over_the_boundary_A", "in_each_repeat", "bonds", "shortest_bond_A", "mean_bond_A", "voronoi_volume_A3"], "rows": [["Hf", 0.69, 1, 12, 2.8, 3.17, 20.8], ["Hf", -0.04, 1, 10, 2.9, 3.06, 21.6], ["Hf", 0.74, 1, 14, 3.13, 3.42, 26.4], ["Hf", 0.11, 1, 13, 2.91, 3.33, 24.5], ["Hf", -1.46, 1, 11, 2.81, 3.08, 20.8], ["Hf", -0.66, 1, 11, 2.9, 3.19, 22.8], ["Hf", -1.39, 1, 12, 2.93, 3.17, 22.0], ["Hf", 0.84, 1, 12, 2.98, 3.15, 22.0], ["Hf", -1.43, 1, 12, 3.01, 3.21, 23.2], ["Hf", 1.06, 1, 12, 2.81, 3.18, 22.3], ["Hf", 1.65, 1, 11, 2.92, 3.17, 23.1], ["Hf", -1.72, 1, 12, 3.04, 3.24, 24.1], ["Hf", "bulk", null, 12, 3.13, 3.16, 22.4]]}, "r²SCAN_other_forms": [{"repeat_in_coincidence_cells": 1, "boundary_energy_J_m2": 1.01, "excess_volume_A3_per_A2": 0.18}, {"repeat_in_coincidence_cells": 2, "boundary_energy_J_m2": 1.04, "excess_volume_A3_per_A2": 0.11}], "r²SCAN_structure": {"about": "The relaxed bicrystal, in Cartesian Å. One boundary lies at z = 13.23, and the other at about 0.", "cell": [[5.975, 0.0, 0.0], [1.712, 11.405, 0.0], [0.0, 0.0, 26.461]], "atoms": ["Hf 2.82 5.58 0.11", "Hf 5.42 6.97 0.69", "Hf 5.44 1.41 0.74", "Hf 6.28 9.81 0.84", "Hf 3.18 8.94 1.06", "Hf 2.45 0.36 1.65", "Hf 0.66 4.28 2.14", "Hf 3.64 3.57 2.41", "Hf 1.44 7.27 2.88", "Hf 4.41 6.37 3.23", "Hf 2.09 10.35 3.47", "Hf 5.09 9.36 3.61", "Hf 1.37 1.98 3.98", "Hf 4.35 1.07 4.10", "Hf 2.20 4.95 4.82", "Hf 5.22 4.05 5.03", "Hf 3.07 7.99 5.48", "Hf 6.09 7.10 5.67", "Hf 3.94 11.01 6.01", "Hf 6.89 10.10 6.31", "Hf 3.04 2.52 6.63", "Hf 6.01 1.65 6.81", "Hf 3.94 5.62 7.43", "Hf 0.95 4.73 7.66", "Hf 4.82 8.61 8.03", "Hf 1.83 7.67 8.31", "Hf 3.93 0.24 8.80", "Hf 2.65 10.72 8.85", "Hf 4.73 3.19 9.18", "Hf 1.69 2.28 9.43", "Hf 5.59 6.28 10.17", "Hf 2.62 5.29 10.25", "Hf 6.55 9.30 10.58", "Hf 3.58 8.52 10.76", "Hf 5.64 0.73 11.51", "Hf 3.31 2.85 11.77", "Hf 4.32 11.25 11.80", "Hf 6.32 3.67 11.84", "Hf 1.85 7.04 12.57", "Hf 5.46 8.67 13.19", "Hf 4.87 5.83 13.35", "Hf 2.26 4.44 13.92", "Hf 2.24 10.00 13.97", "Hf 1.40 1.59 14.07", "Hf 4.51 2.47 14.29", "Hf 5.24 11.04 14.88", "Hf 7.03 7.12 15.37", "Hf 4.05 7.83 15.64", "Hf 6.25 4.14 16.11", "Hf 3.28 5.03 16.46", "Hf 5.60 1.05 16.70", "Hf 2.60 2.04 16.84", "Hf 6.31 9.42 17.21", "Hf 3.34 10.33 17.33", "Hf 5.49 6.46 18.06", "Hf 2.47 7.35 18.26", "Hf 4.62 3.42 18.71", "Hf 1.60 4.30 18.90", "Hf 3.75 0.40 19.24", "Hf 0.80 1.30 19.54", "Hf 4.65 8.88 19.86", "Hf 1.67 9.76 20.04", "Hf 3.75 5.79 20.66", "Hf 6.74 6.67 20.89", "Hf 2.86 2.79 21.26", "Hf 5.86 3.73 21.54", "Hf 3.76 11.17 22.03", "Hf 5.03 0.69 22.08", "Hf 2.96 8.22 22.41", "Hf 6.00 9.13 22.66", "Hf 2.10 5.13 23.40", "Hf 5.07 6.12 23.48", "Hf 1.14 2.11 23.81", "Hf 4.11 2.88 23.99", "Hf 2.04 10.68 24.74", "Hf 4.37 8.55 25.00", "Hf 3.37 0.16 25.03", "Hf 1.36 7.74 25.07", "Hf 5.84 4.36 25.80", "Hf 2.23 2.74 26.42"]}, "notes_on_the_results": {"doubts": ["The grains are distorted even in their middles (an atom's neighbours lie up to 0.14 Å from their places), so the two boundaries interact. ", "Its other forms may differ from it only in their grains' thickness.", "In r²SCAN the cleaved cell is spin-polarised."]}, "run_times": ["search for the boundary's low forms, on the learned potential NEP89 (in LAMMPS) and the learned potential PET-MAD, 4 runs: 381 to 1,074 s each on 16 vCPUs (Intel Xeon).", "r²SCAN relaxation of the bulk, in our DFT code (2 atoms): 24 s on 16 vCPUs (AMD EPYC).", "r²SCAN relaxation of one form of the boundary, with single points of it and of the perfect crystal, in our DFT code, 4 runs (76 to 80 atoms): 789 to 2,652 s each on 16 vCPUs (AMD EPYC, Intel Xeon).", "r²SCAN relaxation of one form of the boundary, with single points of it and of the perfect crystal, in our DFT code (158 atoms): 79 s on one H100.", "r²SCAN single points of the bicrystal and the perfect crystal, in our DFT code, 3 runs (80 to 158 atoms): 82 to 211 s each on one H100.", "search for the weakest cut, on the learned potential PET-MAD (80 atoms): 50 s on 16 vCPUs (AMD EPYC).", "r²SCAN relaxation and single point of the cleaved cell, in our DFT code, 2 runs (44 to 80 atoms): 231 to 626 s each on one H100.", "PBEsol relaxation of the bulk, in our DFT code (2 atoms): 19 s on 16 vCPUs (AMD EPYC).", "PBEsol single points of the bicrystal and the perfect crystal, in our DFT code (80 atoms): 40 s on one H100.", "PBEsol single point of the cleaved cell, in our DFT code (80 atoms): 44 s on one H100.", "RPBE relaxation of the bulk, in our DFT code (2 atoms): 31 s on 16 vCPUs (Intel Xeon).", "RPBE single points of the bicrystal and the perfect crystal, in our DFT code (80 atoms): 45 s on one H100.", "RPBE single point of the cleaved cell, in our DFT code (80 atoms): 88 s on one H100.", "search for the perfect crystal's weakest flat cut, on the learned potential PET-MAD (44 atoms): 32 s on 8 vCPUs (AMD EPYC)."]}